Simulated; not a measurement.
{"series": "Capture at the (-2/-3) level of La_Al in α-Al₂O₃, alone and with a neighbouring defect", "what_changes": "the neighbour", "about": "These values are gathered from the members' own records, and the series may have further members that aren't given here. A pair of members is compared in the methods that have both. The methods disagree on it if two put it in opposite orders, each by more than any stated margin, and it's otherwise too close to tell if one is within that margin. Signs are counted likewise. A percentage is null where the mean size is within the margin. Agreement between methods doesn't show that they're right.", "quantities": [{"quantity": "the level above the valence band, in eV", "methods_and_checks": ["DFT, in supercells of 120 to 224 sites, with the screened hybrid HSE06, r²SCAN with 1/ε∞ of exact exchange (DD-r²SCAN), the middle-range hybrid HISS and plain r²SCAN. Each has its own band edges and its own curves, along the line between the two charges' minima. A small v is a vacancy. HSE06's levels passed their lab check, missing 55 measured ones, mostly in Si, Ge and GaN, by 0.13 eV on average (10% of the gap), while HISS's and r²SCAN's failed it. HSE06's differences within a host missed by 0.14 eV, nearly their own mean size, its only three in oxides were about 0.4 eV too shallow, and no gate oxide or silicon nitride was checked."], "members": [{"member": "La_Al–v_Al", "note": "-2 is never the stable charge. Its own record has further notes.", "HSE06": 2.32, "DD-r²SCAN": 3.24, "HISS": 2.72, "r²SCAN": 1.74}, {"member": "La_Al–Si_Al", "note": "-2 is never the stable charge. Its own record has further notes. In La_Al–Si_Al(-2), Si has left its site.", "HSE06": 7.33, "DD-r²SCAN": 8.52, "HISS": 8.02, "r²SCAN": 6.67}, {"member": "Ge_Al–La_Al", "note": "-2 is never the stable charge.", "HSE06": 7.32, "DD-r²SCAN": 8.43, "HISS": 7.98, "r²SCAN": 6.59}], "agreement": {"margin": 0.03, "all methods": {"on_each_member's_sign": {"agree": 3, "disagree": 0}, "on_each_pair's_order": {"agree": 2, "disagree": 0, "too_close_to_tell": 1}}, "DD-r²SCAN against HSE06": {"on_each_member's_sign": {"agree": 3, "disagree": 0}, "on_each_pair's_order": {"agree": 2, "disagree": 0, "too_close_to_tell": 1}, "mean_difference": 1.07, "mean_absolute_difference_as_percent_of_the_mean_size": 19.0, "mean_absolute_difference_in_changes_between_members_as_percent_of_their_mean_size": 5.4}, "HISS against HSE06": {"on_each_member's_sign": {"agree": 3, "disagree": 0}, "on_each_pair's_order": {"agree": 2, "disagree": 0, "too_close_to_tell": 1}, "mean_difference": 0.583, "mean_absolute_difference_as_percent_of_the_mean_size": 10.3, "mean_absolute_difference_in_changes_between_members_as_percent_of_their_mean_size": 5.8}, "r²SCAN against HSE06": {"on_each_member's_sign": {"agree": 3, "disagree": 0}, "on_each_pair's_order": {"agree": 2, "disagree": 0, "too_close_to_tell": 1}, "mean_difference": -0.657, "mean_absolute_difference_as_percent_of_the_mean_size": 11.6, "mean_absolute_difference_in_changes_between_members_as_percent_of_their_mean_size": 3.0}}}, {"quantity": "the mean of the two charges' relaxation energies, in eV", "methods_and_checks": ["DFT, in supercells of 120 to 224 sites, with the screened hybrid HSE06, r²SCAN with 1/ε∞ of exact exchange (DD-r²SCAN), the middle-range hybrid HISS and plain r²SCAN. Each has its own band edges and its own curves, along the line between the two charges' minima. A small v is a vacancy. These missed their lab check: 20 in HSE06, mostly in GaN, were too large by 0.17 eV on average (53% of their mean), as an offset and not a factor, though changes within a host were good to 28%."], "members": [{"member": "La_Al–v_Al", "note": "-2 is never the stable charge. Its own record has further notes.", "HSE06": 1.38, "DD-r²SCAN": 1.58, "HISS": 1.6, "r²SCAN": 0.87}, {"member": "La_Al–Si_Al", "note": "-2 is never the stable charge. Its own record has further notes. In La_Al–Si_Al(-2), Si has left its site.", "HSE06": 1.5, "DD-r²SCAN": 1.64, "HISS": 1.65, "r²SCAN": 1.46}, {"member": "Ge_Al–La_Al", "note": "-2 is never the stable charge.", "HSE06": 1.52, "DD-r²SCAN": 1.66, "HISS": 1.67, "r²SCAN": 1.48}], "agreement": {"margin": 0.03, "all methods": {"on_each_member's_sign": {"agree": 3, "disagree": 0}, "on_each_pair's_order": {"agree": 2, "disagree": 0, "too_close_to_tell": 1}}, "DD-r²SCAN against HSE06": {"on_each_member's_sign": {"agree": 3, "disagree": 0}, "on_each_pair's_order": {"agree": 2, "disagree": 0, "too_close_to_tell": 1}, "mean_difference": 0.16, "mean_absolute_difference_as_percent_of_the_mean_size": 10.9, "mean_absolute_difference_in_changes_between_members_as_percent_of_their_mean_size": 42.9}, "HISS against HSE06": {"on_each_member's_sign": {"agree": 3, "disagree": 0}, "on_each_pair's_order": {"agree": 2, "disagree": 0, "too_close_to_tell": 1}, "mean_difference": 0.173, "mean_absolute_difference_as_percent_of_the_mean_size": 11.8, "mean_absolute_difference_in_changes_between_members_as_percent_of_their_mean_size": 50.0}, "r²SCAN against HSE06": {"on_each_member's_sign": {"agree": 3, "disagree": 0}, "on_each_pair's_order": {"agree": 2, "disagree": 0, "too_close_to_tell": 1}, "mean_difference": -0.197, "mean_absolute_difference_as_percent_of_the_mean_size": 13.4, "mean_absolute_difference_in_changes_between_members_as_percent_of_their_mean_size": 335.7}}}, {"quantity": "the classical barrier to capturing an electron, in eV, where the level is in the gap and the curves give one under 2.5", "methods_and_checks": ["DFT, in supercells of 120 to 224 sites, with the screened hybrid HSE06, r²SCAN with 1/ε∞ of exact exchange (DD-r²SCAN), the middle-range hybrid HISS and plain r²SCAN. Each has its own band edges and its own curves, along the line between the two charges' minima. A small v is a vacancy. These missed their lab check: half of 16 in HSE06 were 0.12 to 2.3 eV where the measured activation energy is under 0.09, so a high one doesn't show that the real capture is slow."], "members": [{"member": "La_Al–v_Al", "note": "-2 is never the stable charge. Its own record has further notes."}, {"member": "La_Al–Si_Al", "note": "-2 is never the stable charge. Its own record has further notes. In La_Al–Si_Al(-2), Si has left its site.", "DD-r²SCAN": 0.0, "HISS": 0.02}, {"member": "Ge_Al–La_Al", "note": "-2 is never the stable charge.", "DD-r²SCAN": 0.0, "HISS": 0.01}]}]}